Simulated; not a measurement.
{"formula": "BaCa3Rh", "space_group": "Imm2", "property": "optical response and colour of a metal", "method": {"name": "r²SCAN", "program": "dft", "known_error": "In our tests on 21 metals, its reflectance near 633 nm missed the measured one by 4 percentage points in the median, but by 19 to 28 in copper, TiN and AuAl₂, and in an earlier test by 38 in VN."}, "notes": ["The spectrum is that of independent particles, without local fields or spin–orbit coupling. The free electrons' damping isn't calculated, but taken as 0.1 eV. The transitions between bands are smeared by 0.1 eV, and their lifetimes, which would smooth peaks and dips, are left out.", "A reflectance is a flat surface's at normal incidence, and the colour is that of its mirror reflection in daylight. They and ε are means over polarisations. The film is free-standing and has that mean ε, and the sunlight is AM1.5G. The sphere is far smaller than the wavelength, and a value for a range is a mean over photon energy.", "The lowest plasmon is taken as the first energy at which ε₁ rises through zero with an ε₂ under 2, or under 5 if that zero is sharp. The strongest peak of energy loss can lie far higher. Over 8 eV ε₁ often grazes zero, so the plasmon can be many eV wide, and another zero could have counted. Its energy hasn't been tested against measurement."], "values": {"unscreened_plasma_energy_of_free_electrons_eV": 1.91, "least_unscreened_plasma_energy_over_polarisations_eV": 1.84, "polarisation_of_plasmon_and_onset": "none, as they are those of the mean ε", "lowest_plasmon_eV": 8.74, "interband_onset_eV": null, "reflectance_percent": {"450 nm": 46, "550 nm": 49, "633 nm": 51, "650 nm": 52}, "permittivity_at_633_nm": {"ε1": -3.6, "ε2": 9.1}, "interband_ε2": {"0.5 eV": 52, "0.75 eV": 48, "1 eV": 33, "1.25 eV": 18, "1.5 eV": 13, "2 eV": 8.9, "3 eV": 5.8, "5 eV": 2.5}, "plasmonic_quality_−ε1/ε2_at_633_nm": 0.4, "colour_CIELAB": {"L*": 75, "a*": 2, "b*": 3, "C*": 3}, "sunlight_absorbed_by_an_opaque_piece_percent": 43, "daylight_through_a_10_nm_film_percent": 45, "width_of_hyperbolic_range_eV": 0.0, "absorption_of_a_small_sphere_in_water_um2_per_um3": {"400 to 700 nm": 36, "700 to 1350 nm": 8.7}, "mean_interband_ε2_from_800_to_2500_nm": 32}, "structure": {"cell": {"a": 9.11, "b": 9.44, "c": 8.701}, "sites": [["Ba", "4d", 0, 0.2008, 0], ["Ca", "4c", 0.2014, 0, 0.3646], ["Ca", "4c", 0.2971, 0, 0.74], ["Ca", "4d", 0, 0.2988, 0.5971], ["Rh", "2a", 0, 0, 0.6415], ["Rh", "2b", 0, 0.5, 0.9422]], "relaxed_in": "r²SCAN", "starting_structure": "a calculated one from the Alexandria database"}, "ground_state": {"method": "r²SCAN", "program": "dft", "energy_above_hull_meV_per_atom": 28, "magnetic_order": "none"}, "notes_on_the_results": {"notes": ["The free electrons' plasma energy is 1.91 eV (1.9 along a, 2.0 along b and 1.8 along c). The mean ε₁ first rises through zero at 0.15 eV, but with an ε₂ of 164 that is too damped to count as a plasmon. The lowest zero that is sharp, or has little loss, is the plasmon at 8.74 eV.", "The mean ε₂ of the transitions between bands is already over 1 at 0.3 eV, the lowest energy that is looked at, so no onset is given. A clear window, in which it stays under 1 just above the plasmon, is looked for only where the plasmon lies under 5 eV.", "At 633 nm, depending on the polarisation, it reflects 53% along a, 46% along b and 55% along c, a contrast of 9 points.", "The absorption of a small sphere of it in water has no strong, clear peak between 0.5 and 5 eV, but rises to 96 μm² per μm³ by 5 eV. The sphere's plasmon needs ε₁ near −3.5 and a small ε₂.", "From 0.36 eV to 0.75 eV, ε₁ is negative for one polarisation and positive for another. But to count as hyperbolic it has to be larger in size than ε₂ in both, and no such range is 0.05 eV wide. Within that stretch it comes nearest at 0.48 eV, where ε is 9.3 + 50i along a, 14 + 54i along b and −21 + 63i along c."]}, "run_times": {"this_property": ["r²SCAN single point with independent-particle optics (10 atoms, 192 k-points, 48-point k-mesh for the optics, 207 bands, k·p interpolation between the k-points): 3.1 min on 4 vCPUs (Intel Xeon)."]}}